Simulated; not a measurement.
{"formula": "CoMn2S4", "space_group": "C2/m", "property": "magnetic ground state among collinear orders", "method": {"name": "r²SCAN", "program": "dft", "known_error": "On metals of V to Ni other than oxides and halides in our tests, it told rightly whether a magnet has a net moment or is an antiferromagnet in 82 of 96, made strong magnets' net moments 14% too large on average, and gave moments to 13 of 22 that have no magnetic order. Its competing phases and elements may have used any of our builds. Put on one zero, their energies agreed within 0.13 meV per atom in nine of ten, but about one magnetic run in fifty ended in another state."}, "notes": ["The moments are spins alone, and a site's is that within a sphere whose radius is about 0.4 of its atom's shortest bond.", "A label such as S1 counts that element's sites, in the structure's order.", "The polarisation is averaged over about 0.1 eV.", "Moments that are too large can reverse the polarisation's sign, as they do in iron.", "In our tests r²SCAN made most magnetic metals' net moments too large, a few by over half. A weak moment can be several times too large, and even a large one may not be real.", "Without a U, r²SCAN can turn an insulating sulfide or selenide with moments into a metal, as r²SCAN did GaV₄S₈ in our tests, though most such metals had no gap in HSE06 either."], "caution": "Some of these results are doubtful; see the notes after them.", "structure": {"cell": {"a": 12.476, "b": 3.492, "c": 5.97, "beta": 117.71}, "sites": [["Co", "2a", 0, 0, 0], ["Mn", "4i", 0.2637, 0, 0.2789], ["S", "4i", 0.1191, 0, 0.4411], ["S", "4i", 0.3689, 0, 0.0264]], "relaxed_in": "r²SCAN", "starting_structure": "a calculated one from the Alexandria database"}, "values": {"magnetic_order": "ferrimagnetic", "kind_of_order_is_decided_in_this_method": true, "net_moment_μB_per_formula_unit": 5.0, "magnetisation_T": 0.51, "site_moments_μB": {"Co": -2.18, "Mn": 3.63, "S1": -0.15, "S2": -0.1}, "spin_polarisation_at_fermi_level_percent": 98, "list_of_orders": [{"order": "the ground state's order (spins opposed in all of the Co–Mn pairs at 2.92 Å, none of the Mn–Mn pairs at 3.31 Å, none at 3.63 Å, all of the Co–Mn pairs at 4.30 Å, all at 4.55 Å and none of the Mn–Mn pairs at 5.22 Å)", "energy_meV_per_magnetic_atom": 0}, {"order": "spins opposed in all of the Co–Mn pairs at 2.92 Å, half of the Mn–Mn pairs at 3.31 Å, half at 3.63 Å, half of the Co–Mn pairs at 4.30 Å, none at 4.55 Å and all of the Mn–Mn pairs at 5.22 Å (1.6 μB on Co)", "energy_meV_per_magnetic_atom": 48}, {"order": "spins opposed in all of the Co–Mn pairs at 2.92 Å, half of the Mn–Mn pairs at 3.31 Å, half at 3.63 Å, half of the Co–Mn pairs at 4.30 Å, none at 4.55 Å and none of the Mn–Mn pairs at 5.22 Å (1.6 μB on Co)", "energy_meV_per_magnetic_atom": 48}]}, "ground_state": {"method": "r²SCAN", "program": "dft", "energy_above_hull_meV_per_atom": 89}, "notes_on_the_results": {"notes": ["By their coarse meshes of k-points, the list's energies can be several meV off.", "Another structure of this formula, one from Alexandria in space group Fd-3m, lies 85 meV per atom below the crystal.", "Spins are opposed in all of the Co–Mn pairs at 2.92 Å and in none of the Mn–Mn pairs at 3.31 Å.", "This is the lowest state found from 16 collinear starts. The list's distances and energies, per Co or Mn atom, are from rougher runs with fewer k-points, on the structure relaxed from parallel spins. Some spins of a parallel start turned over by themselves, so there is no relaxed parallel state to compare with. The list leaves out further states, from +54 up.", "The minority spin has a gap of 0.67 eV, with the Fermi level within 0.05 eV of its lower edge."]}}